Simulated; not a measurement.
{"formula": "Pb2CdI6", "space_group": "P-31m", "property": "phonon spectrum", "method": {"name": "harmonic phonons by finite displacements in r²SCAN+rVV10", "program": "The DFT code for the forces and phonopy 4.13 for the interpolation, with our own scripts for the force constants and sums", "known_error": "In our tests of r²SCAN on insulators without moments, the highest optical frequency at Γ, without any longitudinal shift, was typically 1.3% from the measured one (91 crystals) and the entropy at 298 K 1.2% (62), with nine in ten within about 6 and 4%, but one soft polar mode was 30% too low."}, "notes": ["The force constants are from frozen waves at 4 distinct wavevectors, on a superlattice that is at least 14 Å across.", "The LO–TO splitting is from Born charges and ε∞ found by perturbation theory with r²SCAN.", "The optical frequencies at Γ are without the shift of the longitudinal modes.", "The sums over the modes are given whether or not the crystal survives to each temperature, and leave out anharmonicity and thermal expansion.", "An instability between the calculated wavevectors could be missed, as could a weak one to a uniform strain.", "The Debye temperature is that of a Debye spectrum with the same mean frequency, and can lie far from the usual one, which rests on the sound waves.", "The dispersion's lines are in the reciprocal axes of the conventional cell, and run from Γ up to the wave that doubles the primitive cell. A point with * is interpolated, which is least sure for the lowest branches, and can make a real mode imaginary. At ζ = 0 the longitudinal modes have their shift for that direction.", "The vibrations are calculated without spin–orbit coupling, which can shift them with such heavy atoms.", "The remaining notes are on the crystal's structure and ground state.", "Without spin–orbit coupling, the gap in r²SCAN+rVV10 of a halide of Tl or Pb is typically about 10% too narrow.", "With spin–orbit coupling a gap in r²SCAN+rVV10 is usually too narrow, so it needn't be nearer the real one than the gap without."], "structure": {"cell": {"a": 7.752, "c": 7.023}, "sites": [["Pb", "2c", "1/3", "2/3", 0], ["Cd", "1a", 0, 0, 0], ["I", "6k", 0.3127, 0, 0.2576]], "relaxed_in": "r²SCAN+rVV10", "starting_structure": "a calculated one, made by putting other elements into a structure from the Materials Project or the Crystallography Open Database and relaxing it with the learned potential PET-OMat"}, "values": {"has_imaginary_modes": false, "highest_frequency_cm-1": 134, "optical_frequencies_at_gamma_cm-1": [17, 34, 44, 44, 54, 54, 54, 54, 59, 65, 65, 83, 83, 88, 88, 88, 88, 92, 92, 94, 102, 104, 104, 121], "highest_longitudinal_frequency_at_gamma_cm-1": 133, "frequencies_at_zone_boundary_cm-1": {"A": [14, 14, 25, 29, 36, 45, 45, 53, 53, 55, 55, 62, 68, 68, 79, 79, 83, 83, 86, 90, 92, 95, 98, 98, 106, 106, 134], "M": [20, 20, 32, 32, 34, 34, 45, 45, 47, 54, 54, 69, 69, 71, 76, 82, 86, 86, 91, 93, 93, 95, 97, 104, 116, 116, 119], "L": [20, 24, 31, 32, 33, 34, 40, 42, 50, 52, 53, 67, 68, 72, 79, 81, 83, 84, 92, 94, 95, 98, 104, 104, 107, 110, 115]}, "dispersion_cm-1": {"(ζ, 0, 0)": {"ζ = 0": [0, 0, 0, 17, 34, 44, 44, 54, 54, 54, 54, 59, 65, 83, 83, 88, 88, 88, 88, 92, 92, 94, 102, 104, 104, 118, 121], "ζ = 1/4*": [9, 18, 23, 27, 33, 40, 42, 49, 51, 52, 54, 65, 68, 76, 77, 86, 87, 88, 89, 91, 93, 94, 99, 110, 112, 114, 118], "ζ = 1/2": [20, 20, 32, 32, 34, 34, 45, 45, 47, 54, 54, 69, 69, 71, 76, 82, 86, 86, 91, 93, 93, 95, 97, 104, 116, 116, 119]}, "(ζ, ζ, 0)": {"ζ = 0": [0, 0, 0, 17, 34, 44, 44, 54, 54, 54, 54, 59, 65, 83, 83, 88, 88, 88, 88, 92, 92, 94, 102, 104, 104, 118, 121], "ζ = 1/3*": [26, 26, 28, 29, 32, 32, 48, 48, 51, 52, 52, 69, 70, 70, 76, 85, 85, 89, 89, 91, 93, 93, 93, 98, 119, 119, 120], "ζ = 1/2": [20, 20, 32, 32, 34, 34, 45, 45, 47, 54, 54, 69, 69, 71, 76, 82, 86, 86, 91, 93, 93, 95, 97, 104, 116, 116, 119]}, "(0, 0, ζ)": {"ζ = 0": [0, 0, 0, 17, 34, 44, 44, 54, 54, 54, 54, 59, 65, 65, 83, 83, 88, 88, 88, 88, 92, 92, 94, 102, 104, 104, 133], "ζ = 1/4*": [10, 10, 20, 22, 35, 45, 45, 52, 52, 55, 55, 61, 66, 66, 81, 81, 85, 85, 87, 89, 93, 96, 96, 99, 105, 105, 133], "ζ = 1/2": [14, 14, 25, 29, 36, 45, 45, 53, 53, 55, 55, 62, 68, 68, 79, 79, 83, 83, 86, 90, 92, 95, 98, 98, 106, 106, 134]}}, "density_of_states": {"bin_width_cm-1": 10, "percent_of_modes": [0, 3, 9, 10, 9, 9, 6, 9, 13, 18, 5, 8, 1, 0]}, "mean_frequency_cm-1": 69, "mean_frequency_by_element_cm-1": {"Pb": 60, "Cd": 74, "I": 72}, "debye_temperature_of_the_mean_frequency_K": 133, "widest_gap_cm-1": 0, "zero_point_energy_meV_per_atom": 12.9, "vibrational_free_energy_meV_per_atom": {"50 K": 10, "100 K": -2, "200 K": -42, "298 K": -94, "600 K": -298, "1000 K": -628}, "vibrational_entropy_J_per_K_mol_atoms": {"50 K": 15.0, "100 K": 29.3, "200 K": 45.7, "298 K": 55.5, "600 K": 72.9, "1000 K": 85.6}, "isochoric_heat_capacity_J_per_K_mol_atoms": {"50 K": 17.8, "100 K": 22.7, "200 K": 24.3, "298 K": 24.7, "600 K": 24.9, "1000 K": 24.9}, "isochoric_specific_heat_at_298_K_J_per_g_K": 0.172, "mean_on_site_force_constant_N_per_m": {"Pb": 56, "Cd": 44, "I": 44}, "rms_displacement_along_one_axis_at_298_K_Å": {"Pb": 0.172, "Cd": 0.181, "I": 0.169}, "rms_displacement_along_one_axis_at_0_K_Å": {"Pb": 0.044, "Cd": 0.053, "I": 0.049}, "rms_displacement_by_axis_at_298_K_Å": {"Pb": {"c": 0.205, "perpendicular to c": 0.153}, "Cd": {"c": 0.201, "perpendicular to c": 0.171}, "I": {"c": 0.168, "perpendicular to c": 0.169}}}, "ground_state": {"method": "r²SCAN+rVV10", "program": "dft", "energy_above_hull_meV_per_atom": 11, "magnetic_order": "none"}, "notes_on_the_results": {"notes": ["The zone's boundary is listed only where a wave doubles the cell. The softest mode there has 53% of its kinetic energy on I, 36% on Pb and 12% on Cd, and moves the atoms mostly perpendicular to c.", "The spectrum has no gap wider than 6 cm⁻¹."]}, "run_times": {"this_property": ["r²SCAN+rVV10 single point, 9 runs (9 atoms, 48 k-points): 11 to 19 s each on 4 vCPUs (AMD EPYC), summing to 2.6 min.", "r²SCAN+rVV10 single point, 22 runs (18 atoms, 24 k-points): 9 to 16 s each on 16 vCPUs (AMD EPYC), summing to 4.4 min.", "r²SCAN DFPT permittivity and Born charges with their ground state (9 atoms, 4×4×4 k-mesh, further k-points of its own for the field's response): 16 s on 16 vCPUs (AMD EPYC).", "phonopy, phonon spectrum and thermal properties from given force constants (9 atoms): 2 s on 4 vCPUs (AMD EPYC).", "phonopy, phonon density of states from given force constants (9 atoms): 3 s on 4 vCPUs (AMD EPYC).", "phonopy, phonon dispersion from given force constants (9 atoms): 2 s on 4 vCPUs (AMD EPYC).", "Together these used 85 vCPU-minutes."]}}